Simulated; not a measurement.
{"formula": "Ca3InP3", "space_group": "Pnma", "property": "point defect", "of": {"defect": "interstitial H"}, "method": {"name": "HSE06 supercell at one k-point, with the atoms held where r²SCAN left them after a search in PBEsol, and corrected for its size", "program": "VASP 6.6.1, with our DFT code for the band gap and the permittivities, and pydefect 0.10.1 for the correction", "known_error": "Hydrogen's levels were 0.09 eV from measured ones on average in eight semiconductors."}, "notes": ["Charges from +1 to −1 were calculated, in a supercell of 84 atoms whose images lie 12.1 Å apart. There, at one mean-value k-point, away from Γ, VASP relaxed twelve defect structures with PBEsol, and then, with r²SCAN, the best at each charge that the defect held. A relaxation stops, often at its first step in the second functional, once it is predicted to gain under 4 meV more in the first or 8 meV in the second, and that gain is counted. One that runs out of steps may have up to 50 meV left. The size correction (after Kumagai and Oba) uses a static permittivity of 16 to 22 by axis.", "Only its likeliest places were calculated, so a lower one may have been missed. Only the nearest neighbours are listed, so longer bonds may be left out.", "The remaining notes are on the crystal's structure and ground state.", "The gap in r²SCAN is typically 20 to 30% too narrow, by our tests."], "structure": {"cell": {"a": 12.064, "b": 4.145, "c": 13.512}, "sites": [["Ca", "4c", 0.0665, 0.25, 0.1016], ["Ca", "4c", 0.2698, 0.25, 0.2896], ["Ca", "4c", 0.3471, 0.25, 0.0053], ["In", "4c", 0.0508, 0.25, 0.7], ["P", "4c", 0.0511, 0.25, 0.367], ["P", "4c", 0.1028, 0.25, 0.8865], ["P", "4c", 0.2526, 0.25, 0.6287]], "relaxed_in": "r²SCAN", "starting_structure": "a calculated one from the Materials Project"}, "values": {"host_band_gap_eV": 1.68, "stable_charges": [1, -1], "transition_levels": [{"charges": "+1/-1", "above_valence_band_eV": 1.16, "below_conduction_band_eV": 0.51}]}, "ground_state": {"method": "r²SCAN", "program": "our DFT code", "energy_above_hull_meV_per_atom": 0, "magnetic_order": "none"}, "notes_on_the_results": {"notes": ["VASP then ran HSE06 on four of the defect's structures and on the perfect cell, with the atoms held. Those are the states that were stable in r²SCAN or might become so, and the hybrid hasn't tested any other charge. The valence-band top is the perfect cell's highest level, moved by r²SCAN's step from its k-point to the true top, and the gap of 1.7 eV is HSE06's by our DFT code.", "As the Fermi level rises through the gap, the defect's charge goes from +1 to −1. (+1/−1) lies 1.16 eV above the valence-band top and 0.51 eV below the conduction-band bottom. It takes more than one electron at once (negative U), and there the charge 0 lies 0.50 eV higher by a hydrogen-like estimate.", "Counting from the valence-band top, the study from r²SCAN's energies, in the same gap, has (+1/−1) at 1.12 eV.", "At a charge of +1, it has 1 P at 1.45 Å. At a charge of −1, it has 3 Ca at 2.14 to 2.17 Å."]}, "run_times": {"this_property": ["Our DFT code, r²SCAN single point (28 atoms, 20 k-points): 23 s on 4 vCPUs (Intel Xeon 6975P-C).", "Our DFT code, HSE06 single point with band energies (28 atoms, 12 k-points, bands at 1 k-point): 2.0 min on 32 vCPUs (Intel Xeon).", "Our DFT code, r²SCAN single point with band energies (28 atoms, 32 k-points, bands at 4 k-points): 13 s on 16 vCPUs (Intel Xeon).", "Our DFT code, r²SCAN DFPT Γ-point phonons, permittivity and Born charges with their ground state (28 atoms, 40 k-points, 176-point k-mesh for the density and further k-points of its own for the field's response): 7.5 min on 16 vCPUs (AMD EPYC).", "pydefect, finite-size charge corrections, 20 runs: 2 to 5 s each on 4 vCPUs (AMD EPYC), summing to 52 s.", "Its runs, timed or not, include those on the perfect crystal, and the semilocal search for the defect's structures."]}}